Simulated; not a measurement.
{"molecule": "SiMe(OH)3", "what": "How trihydroxy(methyl)silane ionises, takes up an electron and breaks into ions, in the gas", "formula": "CH6O3Si", "ligands": {"Me": "methyl", "OH": "hydroxo"}, "about": "Each species is calculated as one molecule in vacuum, in its lowest form found. Molecules are chosen to fill series, and some have never been made.", "series": ["The ions of MMe(OH)3, in the gas", "The ions of Si(OH)3X, in the gas", "The ions of SiMeX3, in the gas", "The ions of SiMe₄₋ₙ(OH)ₙ, in the gas", "The ions of SiMe(OH)ₙ, in the gas", "Ions by the loss of Me from MMe(OH)3, in the gas", "Ions by the loss of X from Si(OH)3X, in the gas", "Ions by the loss of Me from SiMeX3, in the gas", "Ions by the loss of Me from SiMe₄₋ₙ(OH)ₙ, in the gas", "Ions by the loss of Me from SiMe(OH)ₙ, in the gas", "Ions by the loss of OH from MMe(OH)3, in the gas", "Ions by the loss of OH from Si(OH)3X, in the gas", "Ions by the loss of X from SiMeX3, in the gas", "Ions by the loss of OH from SiMe₄₋ₙ(OH)ₙ, in the gas", "Ions by the loss of OH from SiMe(OH)ₙ, in the gas"], "method": {"program": "PySCF 2.15.1, with density fitting. Our own code converges most of its orbitals, by direct minimisation, moves the atoms, and does some of its sums in a faster order.", "structures": "Relaxed in ωB97X-D3(BJ) and def2-TZVP (def2-SVP on C and H past 12 atoms), with core potentials beyond Kr, and with diffuse s and p functions for an anion. Differences of its forces gave the harmonic vibrations. Hirshfeld's charges and spins rest on spherical, spin-restricted Hartree–Fock atoms in their ground configurations, with fractional fillings.", "search": "A neutral's shapes, conformers and spins were searched with the learned potential OrbMol-v2, and then with DFT. Each ion was relaxed in its likely spins, first in def2-SVP, from the neutral's structure, from forms that the potential proposed and, with up to 8 atoms, from stretched and bent ones. It's the lowest form that any start reached, even if its bonds changed. Other isomers weren't searched for, and may lie lower.", "energies": "Differences of single points on those structures, with all electrons and scalar relativity (X2C), in x2c-TZVPPall with diffuse s, p and d functions (on H, x2c-TZVPall with a diffuse s). Each electronic state is the lowest found in ωB97X-D3(BJ), and the other methods start from it. Open shells are unrestricted, and so is a singlet where that was found to lower it. The main method is ωB97M-V, whose VV10 term is added after convergence, and B2GP-PLYP is a double hybrid. Each species has the spin that is lowest in ωB97M-V, unless all three other functionals put another lower. PBE0, and r²SCAN more so, tend to spread a hole or an extra electron too widely, which makes such ions too stable. An anion counts only if it holds its electron, in ωB97M-V and at its own structure, since the energy of one that doesn't depends on the basis.", "CCSD(T)": "On BHandHLYP's determinant of the same state, in x2c-QZVPPall with diffuse s to f functions (on H, x2c-TZVPPall with diffuse s and p). The empty orbitals are cut to the natural ones with fillings over about 10⁻⁴, and MP2 adds the rest. The valence is correlated, with the outer core of groups 1 to 12 and the filled d shell of groups 13 and 14. It isn't extrapolated to a complete basis.", "shared_terms": "Every method's value includes the same spin–orbit shift, from two-component X2C with Boettger's screening, in a split-valence basis, with 30% exact and 70% non-collinear Slater exchange, whose spin part is scaled where a transition metal's spin would otherwise change. In tests that scaling itself lowered a state by up to 0.14 eV (2% of an ionisation energy), and which states had it isn't recorded. The shift can also miss much of a degenerate level's lowering, which matters most in small radicals of heavy metals. Adiabatic values and thresholds are for 0 K, with the same unscaled zero-point energies. Vertical ones have none. An affinity is positive where the anion lies below the neutral.", "neutrals_whose_search_was_refined_in_PBE0-D3(BJ)_in_dft": ["SiMe(OH)3", "Si(OH)3", "CH3", "SiMe(OH)2", "OH"]}, "checks_against_measurements": ["On 58 measured vertical ionisation energies of main-group molecules (all closed-shell, and mostly halides, hydrides and organics), ωB97M-V is off by a mean of 0.14 eV (1.3%), which passes the limit of 3% that was set beforehand, as do its trends. It had no case like this one, so this counts as unchecked.", "On 34 measured adiabatic ionisation energies of main-group molecules (mostly small hydrides, halides and alkyls, and none of Ga, In, Sn or Zn), ωB97M-V is off by a mean of 0.16 eV (1.6%), which passes the limit of 3% that was set beforehand, as do its trends. It had no case like this one, so this counts as unchecked.", "On 16 measured thresholds of dissociative ionisation (of halomethanes, three hydrides and three carbonyls), ωB97M-V is off by a mean of 0.25 eV (2.1%), which passes the limit of 3% that was set beforehand, as do its trends. It had no case like this one, so this counts as unchecked.", "Vertical affinities and the other thresholds have no check of their own."], "check_of_the_search": "120 of these molecules, of up to 25 atoms, were drawn at random and calculated again from other starts, with twice the search. Of 63 main-group ones, 59 kept their ionisation energies and adiabatic affinity within 0.05 eV (about 0.5% of an ionisation energy), and in 1 a value changed by over 0.2 eV or only one search found the ion. Of 57 with a transition metal, 54 kept their ionisation energies and adiabatic affinity within 0.05 eV (about 0.5% of an ionisation energy), and in none a value changed by over 0.2 eV or only one search found the ion.", "check_in_a_second_code": "Psi4 1.11 repeated ωB97M-V's single points for 56 small molecules drawn at random, from its own first guess and with no search for the electronic state. Of 99 adiabatic ionisation energies and affinities, 88 agree within 0.02 eV (about 0.2% of an ionisation energy, or 1% of an affinity), and 9 differ by over 0.1 eV. In 8 of those Psi4's total energies are the higher, as they would be if it stopped in a higher state. The median difference is 0.3 meV. ", "ionisation": {"vertical_ionisation_energy": {"eV": {"ωB97M-V": 11.19, "PBE0-D3(BJ)": 10.85, "r²SCAN-D4": 10.52, "B2GP-PLYP-D3(BJ)": 11.25, "CCSD(T)": 11.45}, "agreement": "They agree on its sign, and span 0.93 eV (8% of ωB97M-V's).", "of_which_eV": {"spin–orbit": 0.0}}, "adiabatic_ionisation_energy": {"eV": {"ωB97M-V": 9.93, "PBE0-D3(BJ)": 9.79, "r²SCAN-D4": 9.63, "B2GP-PLYP-D3(BJ)": 9.89, "CCSD(T)": 10.0}, "agreement": "They agree on its sign, and span 0.37 eV (4% of ωB97M-V's).", "of_which_eV": {"zero-point": -0.08, "spin–orbit": 0.0}}, "the_ion's_relaxation_from_the_neutral's_structure_in_ωB97M-V_eV": -1.18, "the_orbital_that_is_emptied_in_ωB97M-V": {"percent_on": {"O 2p": 55, "C 2p": 34}, "rms_radius_Å": 1.8, "without_that_electron_it_is_a": "doublet"}}, "attachment": {"notes": ["At the neutral's structure, SiMe(OH)3⁻ isn't bound in these calculations, so no vertical affinity is given.", "The lowest form found of SiMe(OH)3⁻ doesn't hold its electron in ωB97M-V."]}, "breaking": {"a_threshold_is": "The least energy that an electron has to bring, for two parts at rest in their lowest forms. An ion can appear later than that, since no barrier or rate of breaking is calculated, and attachment happens only at the molecule's resonances, which aren't calculated either. A negative threshold means that the step gives out energy. To break a bond into neutrals or an ion pair, an electron usually has to excite the molecule first, which can take several eV more than the energy given. Only the breaks that are listed were calculated, and another, such as one within a ligand or the loss of H2 or HX, may need less.", "breaks": [{"parts": [{"species": "Si(OH)3", "name": "trihydroxosilicon", "spins": {"Si(OH)3": "doublet", "Si(OH)3⁺": "singlet", "Si(OH)3⁻": "singlet"}, "in_ωB97M-V_eV": {"adiabatic ionisation energy": 6.6, "adiabatic electron affinity": 1.44}}, {"species": "CH3", "name": "methyl radical", "spins": {"CH3": "doublet", "CH3⁺": "singlet", "CH3⁻": "singlet"}, "in_ωB97M-V_eV": {"adiabatic ionisation energy": 9.74, "adiabatic electron affinity": 0.05}}], "thresholds": [{"bond dissociation energy at 0 K": "SiMe(OH)3 → Si(OH)3 + CH3", "eV": {"ωB97M-V": 4.22, "PBE0-D3(BJ)": 3.99, "r²SCAN-D4": 3.8, "B2GP-PLYP-D3(BJ)": 4.05, "CCSD(T)": 4.15}, "agreement": "They agree on its sign, and span 0.42 eV (10% of ωB97M-V's).", "of_which_eV": {"zero-point": -0.23, "spin–orbit": 0.0}}, {"dissociative ionisation": "e⁻ + SiMe(OH)3 → Si(OH)3⁺ + CH3 + 2 e⁻", "eV": {"ωB97M-V": 10.81, "PBE0-D3(BJ)": 10.8, "r²SCAN-D4": 10.65, "B2GP-PLYP-D3(BJ)": 10.73, "CCSD(T)": 10.85}, "agreement": "They agree on its sign, and span 0.20 eV (2% of ωB97M-V's).", "of_which_eV": {"zero-point": -0.18, "spin–orbit": 0.0}, "dissociation_energy_of_SiMe(OH)3⁺_into_these_in_ωB97M-V_eV": 0.88}, {"dissociative ionisation": "e⁻ + SiMe(OH)3 → Si(OH)3 + CH3⁺ + 2 e⁻", "eV": {"ωB97M-V": 13.95, "PBE0-D3(BJ)": 13.98, "r²SCAN-D4": 13.95, "B2GP-PLYP-D3(BJ)": 13.83, "CCSD(T)": 13.96}, "agreement": "They agree on its sign, and span 0.15 eV (1% of ωB97M-V's).", "of_which_eV": {"zero-point": -0.19, "spin–orbit": 0.0}, "dissociation_energy_of_SiMe(OH)3⁺_into_these_in_ωB97M-V_eV": 4.02}, {"dissociative attachment": "e⁻ + SiMe(OH)3 → Si(OH)3⁻ + CH3", "eV": {"ωB97M-V": 2.78, "PBE0-D3(BJ)": 2.79, "r²SCAN-D4": 2.7, "B2GP-PLYP-D3(BJ)": 2.81, "CCSD(T)": 2.79}, "agreement": "They agree on its sign, and span 0.11 eV (4% of ωB97M-V's).", "of_which_eV": {"zero-point": -0.26, "spin–orbit": 0.0}}, {"dissociative attachment": "e⁻ + SiMe(OH)3 → Si(OH)3 + CH3⁻", "eV": {"ωB97M-V": 4.16, "PBE0-D3(BJ)": 4.06, "r²SCAN-D4": 3.93, "B2GP-PLYP-D3(BJ)": 4.1, "CCSD(T)": 4.1}, "agreement": "They agree on its sign, and span 0.23 eV (6% of ωB97M-V's).", "of_which_eV": {"zero-point": -0.26, "spin–orbit": 0.0}}, {"ion pair": "e⁻ + SiMe(OH)3 → Si(OH)3⁺ + CH3⁻ + e⁻", "eV": {"ωB97M-V": 10.76, "PBE0-D3(BJ)": 10.87, "r²SCAN-D4": 10.78, "B2GP-PLYP-D3(BJ)": 10.78, "CCSD(T)": 10.8}, "agreement": "They agree on its sign, and span 0.11 eV (1% of ωB97M-V's).", "of_which_eV": {"zero-point": -0.22, "spin–orbit": 0.0}}]}, {"parts": [{"species": "SiMe(OH)2", "name": "dihydroxo(methyl)silicon", "spins": {"SiMe(OH)2": "doublet", "SiMe(OH)2⁺": "singlet", "SiMe(OH)2⁻": "singlet"}, "in_ωB97M-V_eV": {"adiabatic ionisation energy": 6.18, "adiabatic electron affinity": 1.14}}, {"species": "OH", "name": "hydroxyl radical", "spins": {"OH": "doublet", "OH⁺": "triplet", "OH⁻": "singlet"}, "in_ωB97M-V_eV": {"adiabatic ionisation energy": 12.98, "adiabatic electron affinity": 1.7}}], "thresholds": [{"bond dissociation energy at 0 K": "SiMe(OH)3 → SiMe(OH)2 + OH", "eV": {"ωB97M-V": 5.85, "PBE0-D3(BJ)": 5.57, "r²SCAN-D4": 5.56, "B2GP-PLYP-D3(BJ)": 5.76, "CCSD(T)": 5.86}, "agreement": "They agree on its sign, and span 0.30 eV (5% of ωB97M-V's).", "of_which_eV": {"zero-point": -0.19, "spin–orbit": 0.0}}, {"dissociative ionisation": "e⁻ + SiMe(OH)3 → SiMe(OH)2⁺ + OH + 2 e⁻", "eV": {"ωB97M-V": 12.04, "PBE0-D3(BJ)": 11.96, "r²SCAN-D4": 12.0, "B2GP-PLYP-D3(BJ)": 12.04, "CCSD(T)": 12.19}, "agreement": "They agree on its sign, and span 0.23 eV (2% of ωB97M-V's).", "of_which_eV": {"zero-point": -0.16, "spin–orbit": 0.0}, "dissociation_energy_of_SiMe(OH)3⁺_into_these_in_ωB97M-V_eV": 2.1}, {"dissociative ionisation": "e⁻ + SiMe(OH)3 → SiMe(OH)2 + OH⁺ + 2 e⁻", "eV": {"ωB97M-V": 18.83, "PBE0-D3(BJ)": 18.52, "r²SCAN-D4": 18.56, "B2GP-PLYP-D3(BJ)": 18.69, "CCSD(T)": 18.79}, "agreement": "They agree on its sign, and span 0.31 eV (2% of ωB97M-V's).", "of_which_eV": {"zero-point": -0.23, "spin–orbit": 0.0}, "dissociation_energy_of_SiMe(OH)3⁺_into_these_in_ωB97M-V_eV": 8.9}, {"dissociative attachment": "e⁻ + SiMe(OH)3 → SiMe(OH)2⁻ + OH", "eV": {"ωB97M-V": 4.71, "PBE0-D3(BJ)": 4.65, "r²SCAN-D4": 4.71, "B2GP-PLYP-D3(BJ)": 4.79, "CCSD(T)": 4.76}, "agreement": "They agree on its sign, and span 0.14 eV (3% of ωB97M-V's).", "of_which_eV": {"zero-point": -0.22, "spin–orbit": 0.0}}, {"dissociative attachment": "e⁻ + SiMe(OH)3 → SiMe(OH)2 + OH⁻", "eV": {"ωB97M-V": 4.15, "PBE0-D3(BJ)": 3.99, "r²SCAN-D4": 3.95, "B2GP-PLYP-D3(BJ)": 4.02, "CCSD(T)": 4.08}, "agreement": "They agree on its sign, and span 0.20 eV (5% of ωB97M-V's).", "of_which_eV": {"zero-point": -0.18, "spin–orbit": 0.0}}, {"ion pair": "e⁻ + SiMe(OH)3 → SiMe(OH)2⁺ + OH⁻ + e⁻", "eV": {"ωB97M-V": 10.33, "PBE0-D3(BJ)": 10.38, "r²SCAN-D4": 10.39, "B2GP-PLYP-D3(BJ)": 10.3, "CCSD(T)": 10.41}, "agreement": "They agree on its sign, and span 0.11 eV (1% of ωB97M-V's).", "of_which_eV": {"zero-point": -0.16, "spin–orbit": 0.0}}]}], "notes": ["In ωB97M-V the lowest dissociative ionisation here is e⁻ + SiMe(OH)3 → Si(OH)3⁺ + CH3 + 2 e⁻, at 10.81 eV. It's the lowest in the other methods too.", "In ωB97M-V the lowest dissociative attachment here is e⁻ + SiMe(OH)3 → Si(OH)3⁻ + CH3, at 2.78 eV. It's the lowest in the other methods too."]}, "structures": [{"species": "SiMe(OH)3", "spin": "singlet", "in_ωB97X-D3(BJ)": {"parts": [{"part": "Si", "count": 1, "Hirshfeld_charge_e": 0.52}, {"part": "Me", "count": 1, "distances_Å": {"Si–C": 1.849}, "Hirshfeld_charge_e": -0.08}, {"part": "OH", "count": 2, "distances_Å": {"Si–O": 1.652}, "Hirshfeld_charge_e": -0.15}, {"part": "OH", "count": 1, "distances_Å": {"Si–O": 1.642}, "Hirshfeld_charge_e": -0.14}], "angles_degrees": {"C–Si–O": [106, 112, 113], "O–Si–O": [104, 109, 113]}, "zero_point_energy_eV": 2.186, "atoms_Å": "Si 0.000 0.000 0.000; C -1.519 -0.913 0.526; H -1.754 -0.706 1.572; H -2.373 -0.610 -0.085; H -1.390 -1.993 0.408; O 1.294 -0.314 0.978; H 1.596 -1.221 1.044; O 0.269 -0.441 -1.559; H 0.900 0.082 -2.057; O -0.173 1.632 0.085; H 0.321 2.073 0.779"}}, {"species": "SiMe(OH)3⁺", "spin": "doublet", "⟨S²⟩_in_ωB97M-V": 0.75, "starts_relaxed": {"by the learned potential": 32, "by DFT": 2}, "in_ωB97X-D3(BJ)": {"parts": [{"part": "Si", "count": 1, "Hirshfeld_charge_e": 0.7, "Hirshfeld_spin": 0.15}, {"part": "Me", "count": 1, "distances_Å": {"Si–C": 2.212}, "Hirshfeld_charge_e": 0.33, "Hirshfeld_spin": 0.67}, {"part": "OH", "count": 3, "distances_Å": {"Si–O": 1.589}, "Hirshfeld_charge_e": -0.01, "Hirshfeld_spin": 0.06}], "angles_degrees": {"C–Si–O": [99], "O–Si–O": [117, 118]}, "zero_point_energy_eV": 2.111, "atoms_Å": "Si 0.000 0.000 0.000; C -1.960 -0.694 0.755; H -1.844 -0.402 1.796; H -2.601 -0.083 0.123; H -1.859 -1.749 0.507; O 0.945 -0.692 1.073; H 1.417 -1.522 0.945; O -0.049 -0.638 -1.455; H -0.298 -0.169 -2.259; O -0.224 1.568 0.122; H 0.088 2.119 0.849"}}], "run_times": ["ωB97X-D3(BJ) relaxations of a neutral species, with its vibrations, and its single points in four functionals and with spin–orbit coupling, and its ions at that structure, its Hartree–Fock orbitals and its dipole in small fields, in PySCF, 5 runs (2 to 11 atoms): 21 to 452 s each on 4 vCPUs (AMD EPYC).", "CCSD(T) in a quadruple-zeta basis, in PySCF, 9 runs (7 to 11 atoms): 31 to 983 s each on 8 vCPUs (AMD EPYC, Intel Xeon).", "search over the ions' shapes, conformers and spins, with the learned potential OrbMol-v2, 4 runs (4 to 11 atoms): 24 to 62 s each on 4 vCPUs (AMD EPYC, Intel Xeon).", "ωB97X-D3(BJ) relaxations of a cation, with its vibrations, and its single points in four functionals and with spin–orbit coupling, in PySCF, 5 runs (2 to 11 atoms): 16 to 590 s each on 4 vCPUs (AMD EPYC).", "ωB97X-D3(BJ) relaxations of an anion, in PySCF (11 atoms): 903 s on 4 vCPUs (AMD EPYC).", "ωB97X-D3(BJ) relaxations of an anion, with its vibrations, and its single points in four functionals and with spin–orbit coupling, in PySCF, 4 runs (2 to 9 atoms): 16 to 380 s each on 4 vCPUs (AMD EPYC).", "CCSD(T) in a quadruple-zeta basis, in PySCF, 6 runs (2 to 4 atoms): 8 to 14 s each on 4 vCPUs (AMD EPYC)."]}